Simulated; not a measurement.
{"material": "amorphous Zn₆₃In₃₇ oxide", "nominal_atomic_percent": {"In": 16.93, "O": 54.23, "Zn": 28.83}, "how_its_cells_were_made": "The learned potential PET-MAD-S 1.6 cooled 6 melts of about 99 atoms (starting temperature 2900 to 3300 K) at 65 to 73 K/ps, with its pressure corrected to DFT's, to 45% of their starting temperature, and then to 300 K in a few ps. VASP, in r²SCAN+rVV10 without spin, then relaxed each glass's atoms and volume at 0 K. Springs kept the hot anions from pairing. So fast a quench leaves more disorder than a real glass has, and the composition may really crystallise or unmix.", "cell": "Number 4 of 6. One cell's values scatter about the glass's.", "atoms_in_the_cell": {"In": 16, "O": 52, "Zn": 28}, "structure": {"method": "A learned potential's quench, last relaxed in r²SCAN+rVV10 by our DFT code.", "cubic_cell_side_angstrom": 10.805, "positions_angstrom": {"In": [[3.18, 1.69, 4.56], [8.75, 7.44, 9.07], [10.74, 2.53, 6.01], [4.88, 7.34, 9.66], [10.57, 8.89, 6.89], [3.89, 1.24, 9.72], [2.97, 5.41, 4.19], [10.65, 0.6, 9.34], [7.31, 10.32, 9.41], [8.8, 2.28, 1.03], [0.35, 5.99, 6.22], [9.97, 9.58, 1.32], [5.07, 9.89, 1.25], [3.28, 7.41, 6.84], [2.1, 0.62, 7.28], [6.59, 7.83, 6.86]], "O": [[0.66, 10.09, 10.79], [8.51, 8.99, 10.65], [4.99, 6.43, 7.53], [10.23, 9.16, 4.9], [0.95, 9.94, 8.18], [6.91, 2.15, 2.53], [9.96, 0.83, 1.86], [7.77, 6.26, 7.59], [6.36, 8.51, 8.87], [7.05, 8.05, 4.82], [4.37, 2.89, 8.3], [7.26, 3.49, 7.65], [2.2, 4.67, 9.21], [1.21, 3.53, 1.27], [2.37, 1.21, 2.63], [8.72, 1.03, 9.87], [9.69, 6.2, 4.64], [4.75, 8.8, 6.17], [5.48, 5.38, 9.99], [7.96, 0.29, 4.81], [1.49, 7.88, 5.9], [9.1, 4.16, 2.07], [0.13, 2.97, 4.08], [8.28, 6.23, 10.67], [6.77, 5.83, 2.28], [10.05, 1.05, 7.22], [3.64, 3.54, 3.72], [5.07, 1.38, 5.5], [10.66, 7.05, 8.08], [2.45, 5.39, 6.26], [4.11, 2.67, 0.4], [7.26, 4.66, 4.86], [4.19, 7.0, 3.82], [6.66, 0.52, 7.65], [10.16, 4.3, 6.86], [2.39, 10.72, 5.34], [5.33, 10.21, 3.21], [7.23, 3.2, 10.75], [5.86, 0.44, 10.7], [1.13, 5.92, 3.31], [0.94, 9.05, 2.58], [3.75, 10.63, 8.24], [2.87, 7.65, 9.03], [3.31, 10.23, 0.23], [8.62, 9.18, 7.64], [2.05, 2.48, 6.33], [1.69, 1.66, 9.24], [5.55, 7.91, 0.85], [9.92, 3.39, 10.16], [0.37, 6.44, 0.24], [3.5, 5.35, 1.31], [8.86, 8.28, 2.56]], "Zn": [[1.33, 9.52, 4.41], [2.18, 9.36, 9.65], [4.9, 6.41, 2.1], [0.57, 2.03, 2.48], [7.69, 6.38, 4.11], [5.82, 2.29, 7.12], [6.9, 5.0, 0.47], [7.62, 7.58, 1.18], [8.35, 2.91, 9.08], [8.31, 4.7, 6.43], [1.92, 10.46, 1.57], [2.88, 3.87, 7.51], [7.33, 3.92, 3.15], [3.82, 4.44, 10.32], [1.07, 3.34, 10.12], [6.16, 4.99, 8.19], [5.89, 2.18, 0.91], [1.28, 6.41, 9.36], [3.03, 3.16, 1.92], [5.04, 10.59, 6.76], [8.41, 9.38, 4.19], [10.63, 7.56, 3.5], [8.33, 0.27, 6.65], [5.17, 8.6, 4.26], [10.34, 4.69, 3.47], [6.38, 0.95, 4.01], [1.61, 5.63, 1.42], [9.8, 5.09, 0.41]]}}, "density": {"method": "The volume that VASP's r²SCAN+rVV10 gave after the learned potential's quench.", "known_error": "It was 4% from the measured density (root mean square) in 45 oxide glasses and dense films.", "g_per_cm3": 5.92}, "thermal_conductivity": {"method": "Calculated by the harmonic theory of Allen and Feldman, in r²SCAN+rVV10 without spin, by our plane-wave PAW DFT code. That relaxed the cell's atoms again at its volume, to 0.003 eV/Å, and found its force constants by perturbation theory, at 500 eV and Γ. They were interpolated to 4×4×4 wavevectors, with the long-ranged forces of the Born charges. A mode's diffusivity sums its couplings to the others by the heat flux, and we gave that sum's delta function a Gaussian's standard deviation of 0.94 meV, which is four spacings of the lower half of the modes. The modes have Bose–Einstein statistics, and the structure is frozen at every temperature. Anharmonicity, the long free paths of sound waves, any electrons' heat and a film's interfaces are left out.", "known_error": "It usually reads low, and it failed its check on films. For about 55 bulk oxide glasses at room temperature, it gave a median 0.8 of the measured value, and 0.65 to 1.1 for eight in ten. About a quarter of those were measured as diffusivities, which we multiplied by our own heat capacities. For 19 oxide and nitride films the median was 0.8 too, but that range was 0.5 to 1.6, and it predicted the changes between one laboratory's films no better than assuming none. In–Zn and In–Ga–Zn oxides read 0.45 to 0.75, and no oxide of Hf or Zr could be checked. Other temperatures are nearly unchecked, and the cold values can be much lower still, as Si₃N₄'s was at 100 K.", "at_300_k_w_per_m_k": 0.707, "along_x_y_and_z_at_300_k_w_per_m_k": [0.707, 0.668, 0.746], "by_temperature_w_per_m_k": {"100 K": 0.43, "150 K": 0.543, "200 K": 0.62, "250 K": 0.672, "300 K": 0.707, "400 K": 0.75, "500 K": 0.772, "600 K": 0.786}}, "dielectric_response": {"method": "Perturbation theory in r²SCAN+rVV10 by our DFT code, on a shifted 2×2×2 mesh, with the ions' part from the harmonic modes at Γ. One soft mode can dominate that part in a cell.", "known_error": "These weren't themselves checked against measurements. In 356 oxide cells both constants were a median 2% above those of a method in VASP, whose static constant erred by about 25% against measured oxides. That one was 1.6 to 1.8 times too high for five of nine films with much La or Zr, and only 0.4 to 0.6 of the four highest measured constants, those of Nb₂O₅, SrTa₂O₆, LaLuO₃ and a bismuth borate.", "electronic_dielectric_constant": 4.41, "static_dielectric_constant": 13.5, "mean_born_charges_e": {"In": 3.1, "O": -2.08, "Zn": 2.1}}, "run_times": ["r²SCAN+rVV10 relaxation, perturbation theory with a field and Allen–Feldman sums in our DFT code (96 atoms): 701 s on 16 vCPUs (AMD EPYC)."]}